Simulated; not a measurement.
{"formula": "CaPt7Bi2P2", "space_group": "I4/mmm", "property": "Bader charges", "method": {"name": "r²SCAN, with Bader's analysis of the density", "program": "our DFT code", "known_error": "In our tests on over 100 crystals, our DFT code's and VASP's mean charges of an element differed by 0.01 e in the median, and by about 0.3 e at most, in perchlorates, where our DFT code's match a calculation with all the electrons."}, "notes": ["Sites are numbered by element in the order of the structure's list, and are given only where an element's atoms differ by 0.05 e or more.", "A Bader charge is not an oxidation state: in a salt it's usually smaller, and in an alloy it also counts how the atoms share the space.", "Our own script averages the atoms' charges, and gives any maximum of the density on a bond between two like atoms of a non-metal or metalloid to those atoms.", "Electrons between the atoms, as in an electride, count as an atom's unless the density has a maximum there.", "The values leave out spin–orbit coupling."], "structure": {"cell": {"a": 3.987, "c": 29.361}, "sites": [["Ca", "2a", 0, 0, 0], ["Pt", "2b", 0, 0, 0.5], ["Pt", "4e", 0, 0, 0.3062], ["Pt", "8g", 0, 0.5, 0.0745], ["Bi", "4e", 0, 0, 0.2099], ["P", "4e", 0, 0, 0.3838]], "relaxed_in": "r²SCAN", "starting_structure": "a calculated one from the Alexandria database"}, "values": {"mean_charges_e": {"Ca": 1.35, "Pt": -0.48, "Bi": 0.67, "P": 0.34}, "charges_of_unlike_sites_e": {"Pt1": -0.6, "Pt2": -0.7, "Pt3": -0.34}, "mean_basin_volumes_Å3": {"Ca": 10.6, "Pt": 20.8, "Bi": 24.2, "P": 14.4}}, "ground_state": {"method": "r²SCAN", "program": "our DFT code", "energy_above_hull_meV_per_atom": 43, "magnetic_order": "none"}, "run_times": {"this_property": ["Our DFT code, r²SCAN single point with Bader charges (12 atoms, 400 k-points): 78 s on 4 vCPUs (Intel Xeon)."]}}